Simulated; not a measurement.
{"formula": "La3Fe2In3", "space_group": "C2/m", "property": "magnetic ground state among collinear orders", "method": {"name": "r²SCAN", "program": "dft", "known_error": "On metals of V to Ni other than oxides and halides in our tests, it told rightly whether a magnet has a net moment or is an antiferromagnet in 82 of 96, made strong magnets' net moments 14% too large on average, and gave moments to 13 of 22 that have no magnetic order. Its competing phases and elements may have used any of our builds. Put on one zero, their energies agreed within 0.13 meV per atom in nine of ten, but about one magnetic run in fifty ended in another state."}, "notes": ["The moments are spins alone, and a site's is that within a sphere whose radius is about 0.4 of its atom's shortest bond.", "A label such as La2 counts that element's sites, in the structure's order.", "r²SCAN puts the magnetic metals Cr, Fe and Co too low in energy beside many of their compounds, so one that has been made can seem unstable, most of all where that element is among its competing phases.", "Plain r²SCAN's moments in the antiferromagnetic metals that we tested were about right where the measured ones are large, but 1 to 2 μB too high where those are about 2 μB or less. Plain r²SCAN also gives moments, small or large, to many metals that have no magnetic order."], "caution": "Some of these results are doubtful; see the notes after them.", "structure": {"cell": {"a": 17.679, "b": 4.488, "c": 5.311, "beta": 100.1}, "sites": [["La", "2a", 0, 0, 0], ["La", "4i", 0.1607, 0, 0.5737], ["Fe", "4i", 0.223, 0, 0.0676], ["In", "2d", 0, 0.5, 0.5], ["In", "4i", 0.3619, 0, 0.9343]], "relaxed_in": "r²SCAN", "starting_structure": "a calculated one from the Open Quantum Materials Database"}, "values": {"magnetic_order": "antiferromagnetic", "kind_of_order_is_decided_in_this_method": false, "net_moment_μB_per_formula_unit": 0.0, "site_moments_μB": {"La2": [0.14, -0.14], "Fe": [2.47, -2.47]}, "list_of_orders": [{"order": "parallel spins", "energy_meV_per_magnetic_atom": 0}, {"order": "spins opposed in none of the Fe–Fe pairs at 2.57 Å, all at 5.06 Å and none at 7.86 Å", "energy_meV_per_magnetic_atom": 2.9}, {"order": "the ground state's order (spins opposed in none of the Fe–Fe pairs at 2.57 Å, none at 5.06 Å and all at 7.86 Å)", "energy_meV_per_magnetic_atom": 3.1}, {"order": "spins opposed in none of the Fe–Fe pairs at 2.57 Å, half at 5.06 Å and half at 7.86 Å", "energy_meV_per_magnetic_atom": 7.5}, {"order": "spins opposed in all of the Fe–Fe pairs at 2.57 Å, all at 5.06 Å and all at 7.86 Å", "energy_meV_per_magnetic_atom": 193}]}, "ground_state": {"method": "r²SCAN", "program": "dft", "energy_above_hull_meV_per_atom": 198}, "notes_on_the_results": {"notes": ["By their coarse meshes of k-points, the list's energies can be several meV off.", "The magnetic order is undecided, since the lowest states are too close to rank with confidence. One of them has a net moment of 3.6 μB per formula unit, and the values are for another. Spins are parallel out to 6.95 Å, and opposed in all of the Fe–Fe pairs at 7.79 Å and in none at 8.11 Å. The spins form (1 0 −1) layers 1.0 to 1.6 Å apart, two up and two down.", "This is the lowest state found from 14 collinear starts. The list's distances and energies, per Fe, are from rougher runs with fewer k-points, on the structure relaxed from parallel spins. With the two compared states relaxed and with the full k-points, this state lies 0.4 meV per Fe below parallel spins. The list leaves out further states, from +13.7 up."]}}